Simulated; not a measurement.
{"formula": "SrAlOsO6", "space_group": "P312", "property": "effective masses", "method": {"name": "r²SCAN without spin–orbit coupling or phonons, as the bare bands' conductivity masses, averaged over each edge's carriers at 300 K", "program": "The DFT code and BoltzTraP2 26.3.1"}, "notes": ["A carrier's mass is the harmonic mean over directions.", "The distance to the next band is the least at one k-point, among the states within 0.1 eV of the edge.", "The masses are averaged over magnetic domains.", "Spin–orbit coupling on its heavy atoms can change the masses markedly.", "The moments are held in their order, which a real crystal may have lost at 300 K. Another order, even of nearly the same energy, can halve or double a heavy mass.", "The remaining notes are on the crystal's structure and ground state.", "The ground state's two gaps alone don't show whether spin–orbit coupling has inverted the bands.", "With spin–orbit coupling a gap in r²SCAN is usually too narrow, unless the bands are inverted, so it needn't be nearer the real one than the gap without.", "The magnetic orders were compared without spin–orbit coupling, which is strong on Os, and can change which is lowest.", "r²SCAN can choose the wrong magnetic order, or give one to a crystal that really has none."], "caution": "Some of these results are doubtful; see the notes after them.", "structure": {"cell": {"a": 5.046, "c": 5.339}, "sites": [["Sr", "1a", 0, 0, 0], ["Al", "1d", "1/3", "2/3", 0.5], ["Os", "1f", "2/3", "1/3", 0.5], ["O", "6l", 0.3903, 0.0015, 0.6981]], "relaxed_in": "r²SCAN", "starting_structure": "a calculated one from the Alexandria database"}, "values": {"electron_mass_mₑ": 8.0, "electron_masses_by_direction_mₑ": {"in the ab plane": 7.1, "along c": 10}, "electron_density_of_states_mass_mₑ": 14, "effective_density_of_conduction_states_at_300_K_per_cm3": 1.3e+21, "distance_to_the_next_conduction_band_of_its_spin_eV": 0.07, "hole_mass_mₑ": 3.4, "hole_masses_by_direction_mₑ": {"in the ab plane": 3.0, "along c": 4.7}, "hole_density_of_states_mass_mₑ": 3.0, "effective_density_of_valence_states_at_300_K_per_cm3": 1.3e+20, "distance_to_the_next_valence_band_of_its_spin_eV": 1.67}, "ground_state": {"method": "r²SCAN", "program": "dft", "energy_above_hull_meV_per_atom": 20, "magnetic_order": "antiferromagnetic"}, "notes_on_the_results": {"notes": ["The gap of these bands, 0.38 eV, is well under HSE06's, 1.52, but HSE06 can overstate the gaps of such compounds, so either may be the nearer.", "The real crystal may be a metal, without these band edges.", "The magnetic cell is twice as large as the crystal's primitive cell. That folds the bands, so the next band can be the same one, brought from another wavevector.", "The remaining notes are on the crystal's structure and ground state.", "Without a U, the gap in r²SCAN of a compound with moments on an open d shell can be several times too narrow."], "on_the_method": {"known_error": "We have no test on magnets or on bands as narrow as its electrons' and holes', whose masses depend strongly on the functional, and whose real carriers often hop as small polarons."}}, "run_times": {"this_property": ["r²SCAN single point with band energies, 5 runs (18 atoms, 256 k-points, spin-polarised): from 56 s (bands at 1 k-point) to 2.0 min (bands at 320 k-points) on 16 vCPUs (Intel Xeon), summing to 7.0 min.", "BoltzTraP2, band interpolation and Boltzmann transport (18 atoms, 10 bands, 334 irreducible k-points): 5 s on 4 vCPUs (AMD EPYC).", "Together these used 1.9 vCPU-hours."]}}